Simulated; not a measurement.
{"formula": "FeNbS5", "space_group": "P2_1/m", "property": "electric field gradients and quadrupole couplings", "method": {"name": "r²SCAN+rVV10", "program": "dft", "known_error": "In our tests on 74 crystals, none a known magnet or with a U, 83 quadrupole couplings lay typically 10% from the measured ones, but small ones can be far off, and in four salts with nearly degenerate d orbitals Fe's Mössbauer splittings were mostly 1.6 to 3 times too large."}, "notes": ["The gradients are for atoms at rest. Vzz is the tensor's principal value of largest size. A coupling is the size of eQVzz/h, for the isotope's tabulated quadrupole moment Q (Stone, IAEA, INDC(NDS)-0833, 2021). A site's number counts its element's sites in the structure's order.", "The gradients are those of the magnetic state, whose order, uneven filling of the orbitals or slight distortion can give a site a gradient or an asymmetry that the structure's symmetry forbids. Where it makes a site's atoms differ, the largest is given. An NQR line leaves out the hyperfine field of that order, which would split it.", "The remaining notes are on the crystal's structure and ground state.", "Without a U, r²SCAN+rVV10 can turn an insulating sulfide or selenide with moments into a metal, as r²SCAN did GaV₄S₈ in our tests, though most such metals had no gap in HSE06 either.", "r²SCAN+rVV10 can give a metal moments that are too large, or that the real one lacks, and can choose the wrong order."], "caution": "Some of these results are doubtful; see the notes after them.", "values": {"sites": {"Fe": {"Vzz_1e21_V_per_m2": -1.89, "asymmetry": 0.87}, "Nb": {"Vzz_1e21_V_per_m2": 3.14, "asymmetry": 0.59, "Vzz_axis": "along b", "isotope": "93Nb", "quadrupole_coupling_size_MHz": 24.3, "highest_NQR_line_MHz": 3.93}, "S1": {"Vzz_1e21_V_per_m2": -1.95, "asymmetry": 0.88, "isotope": "33S", "quadrupole_coupling_size_MHz": 3.28, "highest_NQR_line_MHz": 1.84}, "S2": {"Vzz_1e21_V_per_m2": -2.33, "asymmetry": 0.47, "isotope": "33S", "quadrupole_coupling_size_MHz": 3.91, "highest_NQR_line_MHz": 2.03}, "S3": {"Vzz_1e21_V_per_m2": 17.0, "asymmetry": 0.13, "isotope": "33S", "quadrupole_coupling_size_MHz": 28.5, "highest_NQR_line_MHz": 14.3}, "S4": {"Vzz_1e21_V_per_m2": 18.7, "asymmetry": 0.1, "isotope": "33S", "quadrupole_coupling_size_MHz": 31.5, "highest_NQR_line_MHz": 15.8}, "S5": {"Vzz_1e21_V_per_m2": -5.96, "asymmetry": 0.22, "isotope": "33S", "quadrupole_coupling_size_MHz": 10.0, "highest_NQR_line_MHz": 5.04}}}, "structure": {"cell": {"a": 8.706, "b": 3.371, "c": 10.166, "beta": 116.69}, "sites": [["Fe", "2e", 0.0731, 0.25, 0.4137], ["Nb", "2e", 0.7751, 0.25, 0.8599], ["S", "2e", 0.0094, 0.25, 0.1301], ["S", "2e", 0.1426, 0.25, 0.6568], ["S", "2e", 0.3454, 0.25, 0.0257], ["S", "2e", 0.4648, 0.25, 0.2529], ["S", "2e", 0.733, 0.25, 0.5918]], "relaxed_in": "r²SCAN+rVV10", "starting_structure": "a guess, made by putting other elements into a known structure and scaling its cell"}, "ground_state": {"method": "r²SCAN+rVV10", "program": "dft", "energy_above_hull_meV_per_atom": 84, "magnetic_order": "antiferromagnetic"}, "notes_on_the_results": {"notes": ["By Löwdin's projections, Nb's d orbitals hold 3.95 electrons, and dxy + dx²−y² − (dxz + dyz)/2 − dz² is +0.05, with z along the axis of Vzz. These counts move charge from anions to cations, so they compare only between sites with like neighbours, and to about 0.03 electron. A positive imbalance makes Vzz more positive, but uneven p orbitals, which aren't counted, often outweigh it.", "At Fe, S1, S2, S3, S4 and S5, a coarser mesh of k-points may change the gradient by up to a quarter, or by 0.04 × 10²¹ V/m² where it is small.", "Where the asymmetry is near 1, Vzz's sign and axis say little."]}, "run_times": {"this_property": ["r²SCAN+rVV10 single point with electric field gradients, 2 runs (28 atoms, spin-polarised): 50 s (108 k-points) and 66 s (192 k-points) on 16 vCPUs (AMD EPYC).", "r²SCAN+rVV10 single point (28 atoms, 160 k-points, spin-polarised): 1.8 min on 16 vCPUs (AMD EPYC).", "Together these used 60 vCPU-minutes."]}}